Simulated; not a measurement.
{"formula": "CuAs2O4", "space_group": "P4_2/mbc", "property": "relaxed structure and ground state", "method": {"name": "HSEsol", "program": "dft", "in_general": "The crystal is relaxed with density functional theory in a plane-wave PAW code, using HSEsol, a hybrid of PBEsol with a quarter of exact exchange at short range, with spin. DFT starts from a learned potential's guess (PET-MAD or PET-OMat) where that lies near the starting structure, and from the starting structure too where the guess goes far. A few collinear magnetic orders are tried wherever a moment survives, and the relaxation keeps the starting symmetry unless such an order lowers it. All this is at 0 K, for perfectly ordered crystals, without zero-point energy, spin–orbit coupling, a Hubbard U or long-range dispersion forces. Here r²SCAN relaxes each crystal first and searches its magnetic orders. HSEsol then relaxes it again on a coarser k-mesh, and its energy is corrected to the usual mesh by the change that r²SCAN shows between the two. In HSE06, where we tested it, that leaves an error of about 2 meV per atom in an insulator, and up to 20 in a metal. Where both functionals give a crystal no moments and a gap of over 0.15 eV, and r²SCAN shows that the coarser mesh displaces its structure, that is corrected in the same way.", "caveats": ["HSEsol keeps HSE06's screening length, which HSE06's authors chose partly by its agreement with 13 solids' measured band gaps, and this crystal may have been among them."]}, "values": {"volume_Å3_per_atom": 14.56, "density_g_per_cm3": 4.52, "formation_energy_eV_per_atom": -1.13, "band_gap_eV": 3.41, "least_direct_gap_eV": 3.7, "magnetic_order": "ferromagnetic", "net_spin_moment_μB_per_formula_unit": 1.0, "largest_atomic_spin_moment_μB": 0.75}, "structure": {"cell": {"a": 8.603, "c": 5.508}, "sites": [["Cu", "4d", 0, 0.5, 0.25], ["As", "8h", 0.1592, 0.2026, 0], ["O", "8g", 0.2048, 0.7048, 0.25], ["O", "8h", 0.1208, 0.4025, 0]], "relaxed_in": "HSEsol", "starting_structure": "a measured one from the Crystallography Open Database", "before_relaxation": {"space_group": "P4_2/mbc", "cell": {"a": 8.592, "c": 5.573}, "sites": [["Cu", "4d", 0, 0.5, 0.25], ["As", "8h", 0.1613, 0.2008, 0], ["O", "8g", 0.2034, 0.7034, 0.25], ["O", "8h", 0.1246, 0.4029, 0]]}}, "measured": ["Measured at an unlisted temperature: a = 8.592 Å and c = 5.573 Å (Pertlik, Mineralogy and Petrology, 1975; COD 9009582). The relaxed volume is 0.9% smaller. In the measured cell, the relaxed fractional coordinates put every atom within 0.04 Å of its measured place."], "notes_on_the_results": {"notes": ["Relaxed CuAs₂O₄: space group P4_2/mbc, 28 atoms in the primitive cell, 14.56 Å³ per atom, 4.52 g/cm³", "Neighbours: Cu has 6 O (4 at 1.92 and 2 at 2.49 Å). As has 3 O (1 at 1.75 and 2 at 1.81 Å) [AsO₃ trigonal pyramid]. O1 has 2 As at 1.81 Å (126° apart) and 1 Cu at 2.49 Å. O2 has 1 As at 1.75 Å and 2 Cu at 1.92 Å. The shortest Cu–Cu distance is 2.75 Å.", "Formation energy: −1.130 eV per atom, from fcc Cu (space group Fm-3m), black As (space group Cmce; HSEsol puts this form 19 meV per atom lower than grey As) and O₂ molecules.", "Magnetism: undecided, since HSEsol can't rank its best parallel and opposed orders. The results here are for the one that is ferromagnetic, with a net moment of 1.00 μB per formula unit (μ₀M = 0.114 T). The moments within atomic spheres, whose radii are about 0.4 of each atom's shortest bond and so grow with it, are Cu 0.75, O2 0.11 μB. r²SCAN searched the magnetic orders from 11 collinear starts, and its best with opposed spins was then relaxed in HSEsol too. In HSEsol that lies 0.2 meV per Cu above parallel spins, which is too little to rank them. In r²SCAN itself, the best order with opposed spins lies 1.0 meV per Cu above parallel spins.", "r²SCAN had relaxed the crystal to 14.93 Å³ per atom.", "Band gap (HSEsol): 3.41 eV, indirect, from M to A. Both edges belong to the minority spin. The least direct gap within one spin is 3.70 eV, at M. On this structure r²SCAN's gap is 1.65 eV, and its least direct gap within one spin is 1.85 eV."]}, "run_times": {"this_calculation": ["r²SCAN single point, 9 runs: from 22 s (28 atoms, 8 k-points, spin-polarised) to 43 s (28 atoms, 24 k-points, spin-polarised) on 4 vCPUs (Intel Xeon), summing to 4.9 min.", "r²SCAN single point, 7 runs (spin-polarised): from 9 s (56 atoms, 8 k-points, light settings) to 28 s (56 atoms, 63 k-points) on 16 vCPUs, summing to 1.9 min.", "r²SCAN relaxation, 5 runs (spin-polarised): from 14 s (28 atoms, 128 k-points, 2 steps) to 90 s (56 atoms, 64 k-points, 6 steps) on 16 vCPUs, summing to 3.1 min.", "HSEsol single point, 2 runs (28 atoms, 8 k-points, spin-polarised): 2.7 to 4.4 min each on 16 vCPUs (Intel Xeon).", "HSEsol single point, 2 runs (56 atoms, 4 k-points, spin-polarised): 5.4 to 5.6 min each on 32 vCPUs (AMD EPYC).", "PBEsol+U single point, 4 runs (spin-polarised): from 19 s (28 atoms, 8 k-points) to 35 s (56 atoms, 4 k-points) on 4 vCPUs (Intel Xeon), summing to 1.9 min.", "PBEsol+U search for the lowest filling of the orbitals, 2 runs (spin-polarised, light settings): 2.1 min (56 atoms, 4 k-points) and 4.4 min (28 atoms, 8 k-points) on 4 vCPUs (Intel Xeon).", "HSEsol relaxation (28 atoms, 8 k-points, spin-polarised, 8 steps): 11 min on 16 vCPUs (AMD EPYC).", "HSEsol relaxation (56 atoms, 4 k-points, spin-polarised, 8 steps): 22 min on 32 vCPUs (AMD EPYC).", "r²SCAN single point with band energies, 2 runs (28 atoms, 90 k-points, spin-polarised): 36 s (bands at 25 k-points) and 62 s (bands at 7 k-points) on 16 vCPUs.", "HSEsol single point with band energies (28 atoms, 16 k-points, bands at 1 k-point, spin-polarised): 3.6 min on 16 vCPUs (Intel Xeon).", "Together these used 26 vCPU-hours."]}}